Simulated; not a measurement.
{"series": "Permittivity and gap: anatase TiO₂ with 3 M for Ti and 1 interstitial M in 12 formula units, in the lowest arrangement found, stress-free", "what_changes": "M", "about": "These values are gathered from the members' own records, and the series may have further members that aren't given here. A pair of members is compared in the methods that have both. The methods disagree on it if two put it in opposite orders, each by more than any stated margin, and it's otherwise too close to tell if one is within that margin. Signs are counted likewise. A percentage is null where the mean size is within the margin. Agreement between methods doesn't show that they're right.", "quantities": [{"quantity": "1000 over the mean static permittivity", "methods_and_checks": ["DFT in VASP at 0 K, in small ordered cells, from structures that the learned potential PET-MAD proposed. Each functional has its own relaxations. A ferroelectric cell's permittivity is that of one frozen domain. So a dopant or strain that makes it more polar can lower it here, and yet raise it at room temperature, by bringing the Curie point nearer. No such permittivity has a check against measurements. Of the checks against measurements that bear on such cells, r²SCAN+rVV10 passed 1 and missed 3, as the members' records say. It missed the check of changes with doping and alloying. A doped cell is one arrangement in one shape of cell, either of which can decide the sign of a change."], "agreement": {"margin": 0.5, "all methods": {"on_each_pair's_order": {"agree": 2, "disagree": 1}}, "PBEsol against r²SCAN+rVV10": {"on_each_pair's_order": {"agree": 2, "disagree": 1}, "mean_difference": 3.6, "mean_absolute_difference_as_percent_of_the_mean_size": 18.9}}}, {"quantity": "the permittivity between fields of ±1 MV/cm along the most polarisable axis", "methods_and_checks": ["DFT in VASP at 0 K, in small ordered cells, from structures that the learned potential PET-MAD proposed. Each functional has its own relaxations. Of the checks against measurements that bear on such cells, r²SCAN+rVV10 passed none and missed 1, as the members' records say. A doped cell is one arrangement in one shape of cell, either of which can decide the sign of a change."], "agreement": {"margin": 2.4, "all methods": {"on_each_pair's_order": {"agree": 2, "disagree": 1}}, "PBEsol against r²SCAN+rVV10": {"on_each_pair's_order": {"agree": 2, "disagree": 0, "too_close_to_tell": 1}, "mean_difference": -1.13, "mean_absolute_difference_as_percent_of_the_mean_size": 21.0}}}, {"quantity": "the gap, in eV", "methods_and_checks": ["DFT in VASP at 0 K, in small ordered cells, from structures that the learned potential PET-MAD proposed. Each functional has its own relaxations, but for the hybrids and any G₀W₀, which are on the r²SCAN+rVV10 structures. Of the checks against measurements that bear on such cells, HSE06 passed 1 and missed none, as the members' records say. A doped cell is one arrangement in one shape of cell, either of which can decide the sign of a change."], "agreement": {"margin": 0.02, "all methods": {"on_each_pair's_order": {"agree": 1, "disagree": 2}}, "PBEsol against r²SCAN+rVV10": {"on_each_pair's_order": {"agree": 1, "disagree": 2}, "mean_difference": -0.3, "mean_absolute_difference_as_percent_of_the_mean_size": 10.7}, "HSE06 against r²SCAN+rVV10": {"on_each_pair's_order": {"agree": 3, "disagree": 0}, "mean_difference": 1.2, "mean_absolute_difference_as_percent_of_the_mean_size": 42.6}, "dielectric-dependent hybrid against r²SCAN+rVV10": {"on_each_pair's_order": {"agree": 2, "disagree": 0, "too_close_to_tell": 1}, "mean_difference": 1.25, "mean_absolute_difference_as_percent_of_the_mean_size": 44.5}}}]}